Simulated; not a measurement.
{"title": "Diffusion of Ni through TaC, by Ta vacancies", "series": ["Guests in TaC, on the Ta site", "Ni in conducting carbides, on a metal's site"], "method": "Plane-wave PAW DFT in our DFT code, in a neutral periodic cell of the ideal crystal, of fixed size, at 0 K, with no zero-point energy or spin–orbit coupling. The learned potential PET-OMat-S 1.0 proposed starting structures, and gives none of the values. r²SCAN relaxed them with quicker settings: a 2×2×2 k-mesh, a smearing of 0.2 eV, coarser grids, larger cores for a host's late metals, and plane waves that fade out around 390 eV. r²SCAN's energies are single points at those structures, on a 5×5×5 mesh (interpolated from a coarser one) with that cutoff at 510 eV and a search for lower electronic and magnetic states, and are extrapolated from a smearing of 0.1 eV to none. PBEsol, RPBE and optB86b-vdW gave single points on the coarse mesh, with spin only where r²SCAN has moments and with those structures stretched to each one's own lattice, and take r²SCAN's correction for the mesh. Tantalum has 13 valence electrons. ", "search": "The potential found 20 forms and tried 118 paths between them. r²SCAN then made 15 relaxations, screened the saddles that could matter by single points, and made 5 climbing-image elastic bands, from bent starts. No saddle's vibrations were calculated. The search allows one vacancy, within 5.7 Å of the guest, and at most one host atom on a wrong site, so it leaves out clusters of vacancies. This is diffusion through the perfect lattice, while in a real film grain boundaries are often much faster.", "definitions": "The migration barrier is the highest saddle of the lowest path found on which the guest can travel without end, over the defect's lowest form. The pair has to travel as a whole, so the vacancy must also get round the guest, or leave it and come back. A binding energy is positive where the two attract. The activation energies are the highest saddle over the lone guest on its site, with and without the cost of making the vacancy, and hold at low temperature while few guests are paired. But where a vacancy costs less than the binding energy, most guests on these sites are paired in equilibrium, so the one with equilibrium vacancies counts from the pair, and equals the migration barrier. Clusters aren't allowed for. A guest that prefers another sort of site has to pay that difference too. A removed host atom goes to a reservoir at either of two limits. Each is where the host meets that pure element (body-centred cubic Ta; diamond) or, if that comes first, where the other element's vacancies cost nothing. Each method has its own limits, which are named as in r²SCAN. These are outer bounds, which ignore antisites, the host's other compounds and any that the guest would form. A relaxation volume is by how much the defect would swell a free crystal, and directions are on the conventional cell's three axes.", "known_errors": "Against measurements, the main method's activation energies with equilibrium vacancies, taken at a pure element's chemical potential or midway between the two and not at these records' narrower limits, were 51% off on average (2.25 eV, and at worst 101% too high, for Mo in MoSi₂) for 10 cases in TiC, ZrC, NbC, NiAl, MoSi₂, TiSi₂, CoSi₂ and TiN, and 9 were too high. That misses our mark for the values. The other functionals erred alike. The cell's size and the search's limits explain a part. The rest, which wasn't tested, is probably that real samples are off stoichiometry, and diffuse by clusters of defects or along boundaries. So diffusion in a real film may be many decades faster. The barrier wasn't checked apart from the other terms. In tests, a final mesh 1.6 times as dense moved 9 barriers by 0.01 eV on average (0.4% of their size, and 0.03 eV at most), and 21 vacancies' formation energies by 0.03 eV on average (1.4% of their size, and 0.13 eV at most). Cells of twice the size moved 14 barriers by 0.09 eV on average (3.0% of their size, and 0.39 eV at most), and 12 vacancies' formation energies by 0.07 eV on average (2.3% of their size, and 0.29 eV at most). VASP in our DFT code's place moved 7 barriers by 0.01 eV on average (0.3% of their size, and 0.02 eV at most), and 4 vacancies' formation energies by 0.01 eV on average (0.3% of their size, and 0.02 eV at most). The search can miss a lower path or form. Of 53 routes that a test searched again, twice as hard and with other potentials, 4 ended with a saddle or a resting form over 0.1 eV lower, and 2 with one that much higher, by up to 23% of the barrier. Binding energies are less sure in proportion. The denser mesh moved 7 of them by 0.03 eV on average (9% of their size, and 0.06 eV at most), and the larger cells moved 10 by 0.04 eV (10%, and 0.14 eV at most).", "doubts": ["Some of these results are doubtful; see the notes after them."], "host": {"name": "TaC", "structure": "rock salt", "space_group": "Fm-3m (225)", "r²SCAN lattice constants, Å": [4.462, 4.462, 4.462], "r²SCAN bulk modulus, GPa": 336, "supercell": "128 sites, at least 12.62 Å from their images", "formation energy, eV per atom": {"r²SCAN": -0.74, "PBEsol": -0.68, "RPBE": -0.65, "optB86b-vdW": -0.7}, "r²SCAN mean Bader charges, e": {"Ta": 2.0, "C": -2.0}, "r²SCAN chemical potentials, in eV from the pure elements'": {"Ta-rich (where C vacancies cost nothing)": {"Ta": -0.85, "C": -0.63}, "C-rich": {"Ta": -1.48, "C": 0.0}}}, "values": {"migration barrier, eV": {"r²SCAN": 3.99, "PBEsol": 3.98, "RPBE": 3.65, "optB86b-vdW": 3.85}, "vacancy's formation energy, eV": {"against pure Ta": {"r²SCAN": 3.47, "PBEsol": 4.18, "RPBE": 3.37, "optB86b-vdW": 3.87}, "Ta-rich (where C vacancies cost nothing)": {"r²SCAN": 2.63, "PBEsol": 3.24, "RPBE": 2.48, "optB86b-vdW": 3.07}, "C-rich": {"r²SCAN": 2.0, "PBEsol": 2.81, "RPBE": 2.07, "optB86b-vdW": 2.48}}, "activation energy with equilibrium vacancies, eV": {"Ta-rich (where C vacancies cost nothing)": {"r²SCAN": 6.5, "PBEsol": 7.34, "RPBE": 6.26, "optB86b-vdW": 7.03}, "C-rich": {"r²SCAN": 5.87, "PBEsol": 6.91, "RPBE": 5.85, "optB86b-vdW": 6.43}}, "activation energy at a fixed concentration of vacancies, eV": {"r²SCAN": 3.88, "PBEsol": 4.1, "RPBE": 3.78, "optB86b-vdW": 3.96}, "the path's highest hop that moves the guest": {"in which": "the guest moves 1.46 Å", "its top over the lowest pair, eV": {"r²SCAN": 0.7, "PBEsol": 0.52, "RPBE": 0.44, "optB86b-vdW": 0.5}}, "directions": "That barrier is for travel in all three dimensions."}, "rates": {"about": "Each is log₁₀ of a rate in s⁻¹, as ν exp(−E/kT) with that functional's energy. ν is 3.2 THz, the frequency in a sine-shaped well of the limiting hop's r²SCAN height, length and mass. That leaves out the entropy and the number of equivalent hops, which can add two or more decades, and an error of 0.1 eV is 0.75 decades at 400 °C.", "one pair's passages over the highest saddle": {"100 °C": {"r²SCAN": -41.4, "PBEsol": -41.2, "RPBE": -36.8, "optB86b-vdW": -39.5}, "400 °C": {"r²SCAN": -17.4, "PBEsol": -17.3, "RPBE": -14.8, "optB86b-vdW": -16.3}, "800 °C": {"r²SCAN": -6.2, "PBEsol": -6.2, "RPBE": -4.7, "optB86b-vdW": -5.6}}}, "the lowest form, in r²SCAN": {"form": "The guest is on a site of Ta, 0.03 Å from its centre. Empty site: Ta (4.4 Å from the guest).", "guest's nearest atoms' distances, Å": {"C": [2.15, 2.24, 2.24, 2.25, 2.25, 2.26]}, "guest's Bader charge, e": 0.84, "guest's Bader volume, Å³": 9.1, "guest's moment, μB": 1.21, "relaxation volume, Å³": -4.3, "atoms around the guest (x y z from it, Å)": "C 2.15 -0.01 0.00; C -0.03 2.24 0.00; C -0.03 -0.01 2.24; C -0.03 -0.01 -2.25; C -0.03 -2.25 0.00; C -2.26 -0.01 -0.01; Ta 2.24 2.15 -0.01; Ta 2.24 -0.01 2.15; Ta 2.23 -0.01 -2.16; Ta 2.23 -2.16 -0.01; Ta -0.03 2.20 2.20; Ta -0.03 2.20 -2.22; Ta -2.24 2.18 0.00; Ta -0.03 -2.22 2.21; Ta -2.24 0.00 2.19; Ta -0.03 -2.22 -2.21; Ta -2.24 -0.01 -2.20; Ta -2.24 -2.21 -0.01"}, "the highest saddle, in r²SCAN": {"on a hop in which": "an atom of Ta moves 3.0 Å", "that atom's nearest atoms' distances, Å": {"C": [1.95, 2.07, 2.09, 2.17]}, "guest's nearest atoms' distances, Å": {"C": [1.9, 1.94, 2.19, 2.38]}, "guest's Bader charge, e": 0.35, "guest's Bader volume, Å³": 9.8, "guest's moment, μB": 0.0, "relaxation volume, Å³": 3.8, "atoms around the guest (x y z from it, Å)": "C 0.47 0.12 -1.84; C -1.87 0.12 0.51; C 0.45 -2.09 0.50; C 0.58 2.25 0.54; Ta -1.84 0.12 -1.80; Ta 1.52 0.94 1.99; Ta -1.74 -2.06 0.48; Ta 0.45 -2.10 -1.72; C 2.74 0.19 0.47; Ta -1.72 2.28 0.57; Ta 0.46 2.32 -1.72; C 0.21 -0.11 2.98; Ta 2.70 0.12 -1.74; C -1.78 -2.10 -1.75; Ta -1.81 0.16 2.73; Ta 2.63 -2.06 0.57; C -1.77 2.34 -1.72; Ta 0.48 -2.15 2.71"}, "path": {"about": "Energies here are r²SCAN's with the quicker settings, over form A, which is the lowest with the final ones. These hops can be repeated without end, and each round advances the guest by 1.58 Å along [1 0 -1] on average.", "forms": {"A": {"energy, eV": 0.0, "form": "The guest is on a site of Ta, 0.03 Å from its centre. Empty site: Ta (4.4 Å from the guest)."}, "B": {"energy, eV": 0.32, "form": "The guest lies off the sites, 0.85 Å from the nearest. Empty sites: Ta (0.8 Å from the guest), Ta (2.3 Å from the guest)."}}, "hops": [{"from": "B", "to": "B", "in which": "an atom of Ta moves 3.0 Å", "top, eV": 3.81}, {"from": "B", "to": "B", "in which": "the guest moves 1.46 Å", "top, eV": 0.61}]}, "notes_on_the_results": {"doubts": ["The search stopped with hops still untried that might give a lower path."]}, "run_times": ["r²SCAN relaxation of the perfect supercell, in our DFT code (128 atoms): 65 s on 16 vCPUs (AMD EPYC).", "r²SCAN single points at the full cutoff, on the fine mesh with a search for lower electronic states, and on the coarse mesh, in our DFT code, 3 runs (127 to 128 atoms): 344 to 576 s each on 32 vCPUs (AMD EPYC, Intel Xeon).", "single points in PBEsol, RPBE, optB86b-vdW, in our DFT code, 4 runs (127 to 128 atoms): 150 to 1,117 s each on 8 vCPUs (AMD EPYC, Intel Xeon).", "relaxations of a reference crystal or molecule in each functional, in our DFT code, 8 runs (1 to 8 atoms): 5 to 18 s each on 8 vCPUs (AMD EPYC).", "a search for forms and paths with the learned potential PET-OMat-S 1.0, which only proposes structures (127 atoms): 2,053 s on 8 vCPUs (AMD EPYC).", "a stretch of the search for the lowest path, which is many r²SCAN relaxations and elastic bands, in our DFT code, 6 runs (127 atoms): 4 to 6,824 s each on 16 vCPUs (AMD EPYC, Intel Xeon).", "r²SCAN single points at the full cutoff, on the fine mesh with a search for lower electronic states, and on the coarse mesh, in our DFT code, 3 runs (127 atoms): 593 to 682 s each on 16 vCPUs (AMD EPYC).", "single points in HSE06, in our DFT code (127 atoms): 88 s on one H200.", "a search for single sites' forms with the learned potential PET-OMat-S 1.0, which only proposes structures, 2 runs (127 to 128 atoms): 79 to 352 s each on 4 vCPUs (AMD EPYC, Intel Xeon).", "r²SCAN relaxations of one site, in our DFT code, 2 runs (127 to 128 atoms): 290 to 320 s each on 8 vCPUs (AMD EPYC, Intel Xeon)."]}